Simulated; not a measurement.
{"material": "amorphous Ti₁O₁.₄₅N₀.₃₆ on monolayer WS₂", "family": "amorphous insulators on monolayer channels", "design": {"channel": "WS2", "host": "Ti", "guest": null, "share": 0.3, "nitrogen": 0.2}, "what": "one periodic stack of amorphous Ti₁O₁.₄₅N₀.₃₆ and monolayer WS₂, with two interfaces", "formula": "Ti42W12H8N16O64S24", "method": "A stack is periodic, with one perfect trigonal prismatic sheet of 12 formula units between the two faces of a film of the insulator. The film was melted and quenched alone by the learned potential PET-MAD, with every mass set to 25 u, and four hydrogens on each face, which extra anions balance (two H₂O in an oxide). Restraints kept it within 21 Å, the anions apart, and each hydrogen on an anion near its face. That potential, with D3's dispersion, laid the sheet on the film and set the stack's height. Then r²SCAN+rVV10 relaxed its atoms for up to about eight steps at Γ, and r²SCAN at one other k-point lined up the sheet and the film's middle by the potentials at their atoms. The insulator's edges are medians over 6 cells of the glass alone, which PET-MAD quenched and r²SCAN relaxed. They are from PBE0 with 1/ε∞ of exact exchange, in one snapshot of PET-MAD's zero-point and 300 K vibrations. The sheet is cut from the 2H crystal, as r²SCAN+rVV10 relaxes that. Its edges are the free sheet's in HSE06, each moved as spin–orbit coupling moves r²SCAN's. The code is our DFT code, but for the crystal, the spin–orbit shifts and the glass's ε∞, which are VASP's.", "check_against_measurements": {"summary": "This method failed its check, against 20 barriers for holes by photoemission on MoS₂ and WS₂ of one or more layers. A change of insulator was 1.31 eV off (root mean square), where 0.5 was allowed and predicting no change gives 1.28. The values were 1.0 eV off, and the worst, one each of TiO₂ and ZnO, 2.5 eV. Three changes of channel on silica were 0.95 eV off, against 0.57. Six conduction edges by internal photoemission were from 0.4 eV too low to 1.4 eV too high. These figures are from before hydrogen was tethered to the anions in the melt. The channel's gap, which the barrier for electrons subtracts, is unchecked, as are the density, the permittivity and the bonds.", "properties": {}}, "caveats": ["The barriers rest on the dipoles of the film's faces, which the potential and the assumed amount of hydrogen set, and the standard errors leave that out. The potential feels no long-range field, and nothing keeps a film unpolarised. So a stack's barriers are for the film's middle, between faces whose own can differ by 2 eV. An insulator that is grown on a sheet may meet it quite differently, and its screening of the sheet's gap isn't included.", "A stack has a gap if r²SCAN gives it over 0.3 eV at its one k-point. The others are averaged in, and the mean is unsound if they are the majority.", "By our own rule, a cell is partly crystallised if its cations' strongest Bragg peak is over half a perfect crystal's. Glassy ones have 0.15 to 0.4 of it, and some lie between.", "The hybrid's gaps of these glasses can miss those of real films by about 2 eV either way. Silica's is 9.9 eV against a measured 8.9 (Afanas'ev and Stesmans, 2000).", "The quick quench leaves defects in some films, such as molecules of water, or silicon with under four anions."], "this_stack": {"electron_barrier_ev": -0.35, "hole_barrier_ev": 1.698, "r2scan_gap_at_one_k_point_ev": 1.422}, "mean_of_all_stacks": {"electron_barrier_ev": -0.058, "hole_barrier_ev": 1.405, "percent_with_a_gap": 100.0}, "partly_crystallised": false, "strongest_bragg_peak_of_the_cations": 0.227, "closest_pair_across_without_hydrogen": {"atoms": "S–O", "angstrom": 2.79}, "hydrogens_on_no_anion": 0, "oxygens_with_two_or_more_hydrogens": 1, "quench_ps": 15.0, "structure_from_learned_potential": {"lattice_angstrom": [[10.97, 0.0, 0.0], [-5.485, 9.5, 0.0], [0.0, 0.0, 22.541]], "sites_fractional": [["W", 0.1442, 0.6562, 0.0623], ["S", 0.8102, 0.3226, 0.9919], ["S", 0.8101, 0.3243, 0.1302], ["W", 0.3107, 0.9891, 0.0629], ["S", 0.9786, 0.6574, 0.9924], ["S", 0.9765, 0.655, 0.1314], ["W", 0.1435, 0.1561, 0.0627], ["S", 0.811, 0.8225, 0.9924], ["S", 0.8104, 0.8223, 0.1303], ["W", 0.3103, 0.4897, 0.0627], ["S", 0.9776, 0.1559, 0.9927], ["S", 0.9747, 0.1561, 0.1299], ["W", 0.4762, 0.8226, 0.0622], ["S", 0.1448, 0.4901, 0.9927], ["S", 0.1427, 0.4888, 0.1316], ["W", 0.4772, 0.3225, 0.0624], ["S", 0.1423, 0.9877, 0.9947], ["S", 0.1435, 0.9897, 0.1318], ["W", 0.6435, 0.6558, 0.0617], ["S", 0.3103, 0.3224, 0.9936], ["S", 0.3102, 0.3226, 0.132], ["W", 0.809, 0.9887, 0.0614], ["S", 0.4765, 0.6559, 0.9929], ["S", 0.4783, 0.6572, 0.1317], ["W", 0.6435, 0.1562, 0.0617], ["S", 0.3101, 0.8237, 0.993], ["S", 0.3103, 0.8231, 0.1321], ["W", 0.8108, 0.4902, 0.0612], ["S", 0.476, 0.1554, 0.9931], ["S", 0.4784, 0.1568, 0.1317], ["W", 0.9766, 0.8213, 0.0627], ["S", 0.6426, 0.4887, 0.9924], ["S", 0.6446, 0.4902, 0.131], ["W", 0.9771, 0.3239, 0.0615], ["S", 0.6426, 0.9891, 0.9922], ["S", 0.6434, 0.99, 0.1305], ["O", 0.6888, 0.7451, 0.6832], ["O", 0.5235, 0.0951, 0.6164], ["O", 0.7835, 0.0157, 0.6682], ["O", 0.8061, 0.1617, 0.5742], ["N", 0.9513, 0.2666, 0.3334], ["O", 0.7389, 0.6542, 0.4716], ["N", 0.4222, 0.1158, 0.382], ["Ti", 0.3167, 0.0503, 0.8198], ["Ti", 0.5934, 0.1997, 0.7633], ["O", 0.262, 0.1002, 0.8861], ["Ti", 0.3184, 0.9935, 0.4569], ["O", 0.3283, 0.3721, 0.4172], ["O", 0.7709, 0.8313, 0.5767], ["O", 0.2634, 0.936, 0.5381], ["Ti", 0.9067, 0.425, 0.4588], ["O", 0.9334, 0.1962, 0.7468], ["Ti", 0.6223, 0.8459, 0.637], ["Ti", 0.8969, 0.3724, 0.5932], ["O", 0.4776, 0.6561, 0.5949], ["N", 0.7061, 0.62, 0.8148], ["O", 0.5706, 0.915, 0.5625], ["Ti", 0.5886, 0.6313, 0.7542], ["O", 0.6838, 0.1235, 0.3534], ["O", 0.2381, 0.4517, 0.2788], ["Ti", 0.0064, 0.1486, 0.6424], ["O", 0.0231, 0.8182, 0.2531], ["O", 0.2042, 0.272, 0.6604], ["O", 0.5798, 0.7868, 0.7837], ["O", 0.7905, 0.2222, 0.4534], ["Ti", 0.3413, 0.4575, 0.6167], ["Ti", 0.1328, 0.7321, 0.5333], ["Ti", 0.3669, 0.9496, 0.6568], ["O", 0.7744, 0.3649, 0.7727], ["Ti", 0.4336, 0.739, 0.5349], ["Ti", 0.3752, 0.4661, 0.3475], ["Ti", 0.8371, 0.1199, 0.3925], ["O", 0.4193, 0.0095, 0.7367], ["O", 0.7581, 0.9068, 0.2422], ["O", 0.0255, 0.1897, 0.4375], ["Ti", 0.1426, 0.0028, 0.5789], ["O", 0.296, 0.7737, 0.5986], ["Ti", 0.7396, 0.8237, 0.4977], ["Ti", 0.8904, 0.0779, 0.2721], ["O", 0.4653, 0.396, 0.6325], ["O", 0.3498, 0.3077, 0.3053], ["O", 0.6602, 0.0642, 0.7775], ["Ti", 0.0788, 0.0553, 0.4264], ["Ti", 0.6215, 0.1167, 0.5527], ["O", 0.9735, 0.6125, 0.8218], ["Ti", 0.349, 0.2785, 0.7121], ["N", 0.6485, 0.3352, 0.314], ["O", 0.1256, 0.0114, 0.3564], ["O", 0.4133, 0.9447, 0.843], ["O", 0.0397, 0.5088, 0.4026], ["O", 0.5488, 0.7368, 0.4789], ["O", 0.254, 0.6678, 0.496], ["Ti", 0.6459, 0.414, 0.6486], ["Ti", 0.8037, 0.2903, 0.2923], ["O", 0.4947, 0.8584, 0.6818], ["O", 0.9386, 0.892, 0.46], ["O", 0.8569, 0.9943, 0.3491], ["O", 0.7197, 0.3314, 0.5541], ["O", 0.5164, 0.3864, 0.5104], ["O", 0.2847, 0.5716, 0.3726], ["Ti", 0.0097, 0.673, 0.2994], ["O", 0.0383, 0.5686, 0.596], ["Ti", 0.4632, 0.8761, 0.7821], ["O", 0.4264, 0.4587, 0.7469], ["Ti", 0.1762, 0.6325, 0.6534], ["N", 0.8807, 0.653, 0.3601], ["Ti", 0.0908, 0.4579, 0.3258], ["O", 0.0196, 0.809, 0.5814], ["Ti", 0.9383, 0.7213, 0.4393], ["O", 0.9071, 0.9551, 0.7829], ["O", 0.5019, 0.2164, 0.8215], ["O", 0.9907, 0.3229, 0.6492], ["O", 0.7473, 0.5693, 0.5954], ["Ti", 0.1315, 0.7126, 0.7721], ["O", 0.7879, 0.3565, 0.6636], ["N", 0.0026, 0.97, 0.6619], ["Ti", 0.7108, 0.4976, 0.516], ["O", 0.7854, 0.0034, 0.4733], ["N", 0.9299, 0.588, 0.4986], ["O", 0.04, 0.5436, 0.72], ["Ti", 0.1387, 0.9998, 0.2747], ["O", 0.9953, 0.3704, 0.5199], ["Ti", 0.9189, 0.3549, 0.7261], ["O", 0.0192, 0.4006, 0.8147], ["Ti", 0.2363, 0.6963, 0.4096], ["O", 0.5183, 0.0973, 0.4838], ["O", 0.2707, 0.0488, 0.6378], ["N", 0.3281, 0.0415, 0.2688], ["N", 0.4701, 0.862, 0.279], ["Ti", 0.7913, 0.0169, 0.75], ["Ti", 0.4417, 0.2117, 0.3097], ["Ti", 0.3367, 0.3177, 0.4902], ["O", 0.1429, 0.8792, 0.8002], ["O", 0.1995, 0.7956, 0.6941], ["Ti", 0.6153, 0.2051, 0.4105], ["N", 0.2297, 0.1256, 0.7593], ["O", 0.9342, 0.7378, 0.7195], ["O", 0.2869, 0.7084, 0.787], ["O", 0.0609, 0.1077, 0.2493], ["Ti", 0.6958, 0.4966, 0.3632], ["N", 0.2307, 0.1121, 0.4814], ["O", 0.3892, 0.8735, 0.4092], ["O", 0.6886, 0.5264, 0.7102], ["O", 0.8002, 0.1704, 0.2376], ["Ti", 0.8729, 0.7785, 0.6429], ["Ti", 0.3645, 0.9187, 0.3241], ["Ti", 0.0528, 0.9525, 0.7469], ["O", 0.5648, 0.5557, 0.3502], ["O", 0.5167, 0.2613, 0.7041], ["O", 0.2673, 0.5404, 0.6645], ["N", 0.9623, 0.4821, 0.2789], ["Ti", 0.932, 0.1708, 0.5144], ["N", 0.0372, 0.1192, 0.5641], ["N", 0.1384, 0.8045, 0.4489], ["N", 0.7143, 0.4033, 0.4322], ["Ti", 0.8233, 0.5723, 0.7745], ["N", 0.1921, 0.7446, 0.3284], ["O", 0.2748, 0.4043, 0.5432], ["H", 0.2168, 0.3733, 0.2528], ["H", 0.5737, 0.9166, 0.2683], ["H", 0.423, 0.7696, 0.2566], ["H", 0.7513, 0.824, 0.2603], ["H", 0.3076, 0.1961, 0.8999], ["H", 0.9951, 0.4656, 0.8345], ["H", 0.9855, 0.3163, 0.8381], ["H", 0.728, 0.6749, 0.8534]]}, "structure_after_r2scan": {"lattice_angstrom": [[10.97, 0.0, 0.0], [-5.485, 9.5, 0.0], [0.0, 0.0, 22.541]], "sites_fractional": [["W", 0.1153, 0.6338, 0.0561], ["S", 0.7821, 0.3005, 0.9855], ["S", 0.7819, 0.3023, 0.1246], ["W", 0.2823, 0.9672, 0.0563], ["S", 0.9495, 0.6343, 0.986], ["S", 0.9479, 0.6326, 0.1256], ["W", 0.1149, 0.1332, 0.0561], ["S", 0.7823, 0.7996, 0.9857], ["S", 0.7809, 0.7983, 0.1243], ["W", 0.2819, 0.4678, 0.0561], ["S", 0.9487, 0.1336, 0.986], ["S", 0.9472, 0.133, 0.1247], ["W", 0.4486, 0.8007, 0.0558], ["S", 0.1154, 0.4676, 0.9862], ["S", 0.1148, 0.4667, 0.1258], ["W", 0.449, 0.3, 0.0559], ["S", 0.1138, 0.965, 0.9874], ["S", 0.1156, 0.9675, 0.1259], ["W", 0.6145, 0.6329, 0.0551], ["S", 0.2818, 0.3012, 0.9871], ["S", 0.2821, 0.3005, 0.1257], ["W", 0.7812, 0.9661, 0.0554], ["S", 0.4477, 0.6339, 0.9859], ["S", 0.4492, 0.6343, 0.1255], ["W", 0.6158, 0.1338, 0.0557], ["S", 0.2815, 0.8007, 0.9863], ["S", 0.2821, 0.8003, 0.126], ["W", 0.7819, 0.4675, 0.055], ["S", 0.4492, 0.1331, 0.9866], ["S", 0.45, 0.1342, 0.1257], ["W", 0.9484, 0.7995, 0.0562], ["S", 0.6144, 0.4662, 0.9855], ["S", 0.6156, 0.4673, 0.1251], ["W", 0.9484, 0.3007, 0.0556], ["S", 0.6149, 0.9668, 0.9858], ["S", 0.6156, 0.9671, 0.1252], ["O", 0.7, 0.7531, 0.6845], ["O", 0.5361, 0.1029, 0.6195], ["O", 0.796, 0.0233, 0.6723], ["O", 0.8159, 0.1661, 0.5763], ["N", 0.9578, 0.2725, 0.3343], ["O", 0.7499, 0.6612, 0.4731], ["N", 0.4282, 0.1217, 0.3851], ["Ti", 0.3258, 0.0564, 0.8223], ["Ti", 0.6007, 0.2071, 0.7654], ["O", 0.2605, 0.1058, 0.8852], ["Ti", 0.3282, 0.9978, 0.4599], ["O", 0.3292, 0.3705, 0.4212], ["O", 0.7802, 0.8387, 0.5778], ["O", 0.2764, 0.9419, 0.5406], ["Ti", 0.9155, 0.4306, 0.4603], ["O", 0.9331, 0.2028, 0.7547], ["Ti", 0.6323, 0.8544, 0.639], ["Ti", 0.9046, 0.3749, 0.5964], ["O", 0.487, 0.6644, 0.5991], ["N", 0.7166, 0.6298, 0.8166], ["O", 0.5792, 0.921, 0.5642], ["Ti", 0.5994, 0.6411, 0.7554], ["O", 0.6908, 0.132, 0.3548], ["O", 0.2457, 0.4585, 0.2815], ["Ti", 0.0142, 0.1531, 0.6429], ["O", 0.0294, 0.8262, 0.2549], ["O", 0.2133, 0.2784, 0.6621], ["O", 0.5987, 0.8032, 0.7843], ["O", 0.7998, 0.2275, 0.4544], ["Ti", 0.3495, 0.4647, 0.6201], ["Ti", 0.1402, 0.7387, 0.5352], ["Ti", 0.3742, 0.9566, 0.658], ["O", 0.7825, 0.3728, 0.7754], ["Ti", 0.4417, 0.7438, 0.5378], ["Ti", 0.3782, 0.4652, 0.3508], ["Ti", 0.8438, 0.1235, 0.391], ["O", 0.4283, 0.0172, 0.7388], ["O", 0.7662, 0.9075, 0.2359], ["O", 0.0314, 0.1912, 0.4374], ["Ti", 0.1529, 0.011, 0.5793], ["O", 0.3052, 0.7817, 0.6023], ["Ti", 0.7487, 0.8298, 0.4989], ["Ti", 0.8887, 0.077, 0.2687], ["O", 0.4762, 0.4052, 0.6341], ["O", 0.343, 0.3029, 0.31], ["O", 0.6639, 0.0707, 0.7808], ["Ti", 0.0925, 0.0636, 0.4295], ["Ti", 0.6313, 0.1231, 0.5549], ["O", 0.983, 0.6226, 0.8238], ["Ti", 0.3569, 0.2859, 0.7144], ["N", 0.654, 0.3391, 0.3158], ["O", 0.1275, 0.0127, 0.3583], ["O", 0.418, 0.9503, 0.8452], ["O", 0.0503, 0.5144, 0.4048], ["O", 0.5554, 0.7376, 0.4825], ["O", 0.2627, 0.676, 0.4989], ["Ti", 0.6541, 0.4218, 0.6517], ["Ti", 0.8094, 0.2948, 0.293], ["O", 0.5067, 0.8667, 0.6849], ["O", 0.9492, 0.9005, 0.4616], ["O", 0.8507, 0.9944, 0.3451], ["O", 0.7317, 0.3374, 0.5551], ["O", 0.5269, 0.3931, 0.5126], ["O", 0.2952, 0.5772, 0.3761], ["Ti", 0.0175, 0.6807, 0.2999], ["O", 0.0458, 0.5718, 0.5976], ["Ti", 0.4746, 0.886, 0.784], ["O", 0.4369, 0.4699, 0.748], ["Ti", 0.1826, 0.6391, 0.6555], ["N", 0.8895, 0.6597, 0.3615], ["Ti", 0.0963, 0.4641, 0.3274], ["O", 0.0301, 0.8163, 0.5817], ["Ti", 0.9476, 0.7293, 0.44], ["O", 0.9188, 0.9621, 0.7822], ["O", 0.5095, 0.2238, 0.8238], ["O", 0.995, 0.3237, 0.6539], ["O", 0.7576, 0.5757, 0.5975], ["Ti", 0.1444, 0.7184, 0.775], ["O", 0.7969, 0.3642, 0.6661], ["N", 0.0146, 0.9765, 0.6615], ["Ti", 0.7219, 0.5058, 0.5183], ["O", 0.7916, 0.0074, 0.4733], ["N", 0.9385, 0.5941, 0.4993], ["O", 0.0477, 0.5525, 0.7222], ["Ti", 0.1432, 0.0084, 0.2765], ["O", 0.0024, 0.3749, 0.5215], ["Ti", 0.9272, 0.3615, 0.7305], ["O", 0.0345, 0.4149, 0.818], ["Ti", 0.2465, 0.7003, 0.4118], ["O", 0.5278, 0.1015, 0.4856], ["O", 0.2824, 0.0571, 0.6384], ["N", 0.3338, 0.048, 0.2721], ["N", 0.4775, 0.8725, 0.2799], ["Ti", 0.7958, 0.0196, 0.7542], ["Ti", 0.4463, 0.2185, 0.3131], ["Ti", 0.3462, 0.3236, 0.4943], ["O", 0.1541, 0.8861, 0.8], ["O", 0.2094, 0.8035, 0.697], ["Ti", 0.6231, 0.2101, 0.413], ["N", 0.24, 0.1315, 0.7599], ["O", 0.9422, 0.7449, 0.7195], ["O", 0.3004, 0.7142, 0.7882], ["O", 0.0658, 0.1155, 0.2503], ["Ti", 0.7051, 0.5001, 0.3645], ["N", 0.2405, 0.1173, 0.4866], ["O", 0.3955, 0.8793, 0.41], ["O", 0.6961, 0.5342, 0.7131], ["O", 0.7983, 0.1727, 0.2378], ["Ti", 0.8831, 0.7853, 0.6436], ["Ti", 0.3674, 0.9233, 0.3251], ["Ti", 0.0638, 0.9582, 0.747], ["O", 0.5669, 0.5509, 0.354], ["O", 0.5244, 0.2692, 0.7059], ["O", 0.272, 0.5455, 0.6672], ["N", 0.9677, 0.4882, 0.2806], ["Ti", 0.939, 0.1771, 0.5139], ["N", 0.0464, 0.1285, 0.5648], ["N", 0.1486, 0.8126, 0.4513], ["N", 0.7202, 0.4067, 0.4338], ["Ti", 0.8338, 0.5806, 0.7766], ["N", 0.1972, 0.7462, 0.3309], ["O", 0.286, 0.4146, 0.5461], ["H", 0.2222, 0.38, 0.2551], ["H", 0.5707, 0.9356, 0.2593], ["H", 0.4428, 0.7704, 0.2692], ["H", 0.7547, 0.8223, 0.2537], ["H", 0.2796, 0.1999, 0.8941], ["H", 0.0072, 0.4739, 0.8405], ["H", 0.0116, 0.3313, 0.8405], ["H", 0.7389, 0.6866, 0.8548]]}, "definitions": "The barrier for holes is the channel's valence edge less the insulator's, and that for electrons is the insulator's conduction edge less the channel's. By our own rule, the glass's valence edge passes over one filled level for every 20 anions, which in oxides usually puts it 0.2 to 0.7 eV under the highest, and with nitrogen can put it further. Its conduction edge passes over up to as many empty levels that are spread over fewer than ten atoms.", "run_times": ["r²SCAN and HSE06 on the channel in our DFT code, 2 runs (3 to 12 atoms): 22 to 28 s each on 16 vCPUs (AMD EPYC, Intel Xeon).", "melt, quench and vibrations of the glass with PET-MAD, 6 runs (107 atoms): 2,569 to 3,257 s each on 4 vCPUs (AMD EPYC).", "r²SCAN relaxation of the glass in our DFT code, 6 runs (107 atoms): 249 to 757 s each on 16 vCPUs (AMD EPYC).", "levels of the glass in our DFT code, once with HSE06 and twice with dielectric-dependent PBE0, 6 runs (107 atoms): 299 to 1,063 s each on 16 vCPUs (AMD EPYC, Intel Xeon).", "melt and quench of the film with PET-MAD, 16 runs (130 atoms): 1,856 to 2,684 s each on 4 vCPUs (AMD EPYC).", "relaxation of the sheet on the film with PET-MAD and D3, 16 runs (166 atoms): 508 to 703 s each on 4 vCPUs (AMD EPYC).", "r²SCAN+rVV10 relaxation of the stack in our DFT code, 16 runs (166 atoms): 76 to 157 s each on 16 vCPUs (AMD EPYC, Intel Xeon)."]}